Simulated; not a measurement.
{"fragment": "SiI4", "formula": "SiI4", "face": "NiSi(111)", "about": "Part of a network of reactions for the thermal atomic layer deposition of NiSi on itself. The slab was cut from the crystal at rev-vdW-DF2's lattice (a = 5.156, b = 3.364, c = 5.600 Å), and is 8.2 Å thick, with its lowest 57% of atoms held and Ni and Si outermost. In rev-vdW-DF2 it had the lowest surface energy, by only 1 to 3%, of 39 endings of 9 low-index faces that aren't polar, each in its smallest cell, at chemical potentials midway between those of the film's equilibria with its two neighbouring solids. In rev-vdW-DF2's tests of this slab with Cl, CO and an adatom, a finer k-mesh than the energies' moved an energy of adsorption by up to 0.01 eV (0.8%), a wider cell (where the site was the same) by 0.009 eV (0.7%), and more held layers by 0.03 eV (2.3%), where the percentages are of those energies' mean size.", "method": "Plane-wave PAW DFT. rev-vdW-DF2 made the structures and vibrations, from starts that learned potentials proposed, and r²SCAN+rVV10, optB88-vdW and RPBE are single points on those structures. optB88-vdW is close kin to rev-vdW-DF2, so their agreement shows little, and RPBE has no dispersion, so it binds large fragments too weakly. A star marks what is adsorbed. Each fragment is alone in its cell on a clean face, where a film that grows is crowded and rough. Energies are electronic, with no zero-point energy unless they say so. The slab is Ni42Si48, with its lowest 51 atoms held, in a cell of 1.16 nm² by 27.5 Å, with a dipole correction. Its k-mesh is 2×2 shifted for structures and 3×3 shifted for energies, which are extrapolated from a Gaussian smearing of 0.2 eV. Each energy had a search for lower electronic states. rev-vdW-DF2's also tested for a magnet, and the other methods have spin only where it found one. Free molecules and solids were relaxed in rev-vdW-DF2 too, in cells and meshes of their own, and each method has one cutoff for them and the slab. Atoms count as bonded within 1.22 times the sum of their covalent radii plus 0.1 Å, and hollows of different stacking aren't told apart. Wavenumbers are with the slab held still, so by the reduced mass the stretch of a bond to one of its atoms is too low, by up to about half where that atom is much the lighter.", "search": "The learned potential PET-MAD relaxed 112 starts, which were made by bringing the free molecule down onto the face, so a form that lies behind a barrier isn't among them. It then tried 96 changes to the lowest. Another learned potential relaxed 144 more starts. DFT relaxed 5 of the proposed structures.", "known_errors": ["Against 9 binding energies of H, O and small molecules on Ru, Rh and Ir, derived from measurements, the mean absolute error was 0.33 eV (29% of the mean size) in rev-vdW-DF2, 0.49 (43%) in r²SCAN+rVV10, 0.33 (29%) in optB88-vdW and 0.29 (25%) in RPBE. In rev-vdW-DF2, all of them were too strong. RPBE's error is mostly that of NH₃ and two alkanes, which it binds too weakly or not at all. In rev-vdW-DF2, 7 differences between them of over 0.2 eV (0.61 on average) were 25% off, and 100% had the right sign. So rev-vdW-DF2 missed our pass mark (0.2 eV and 25%, with differences under 50% off and 85% right in sign). Trends between faces are barely tested. No measured case had a halogen, a precursor or a large ligand, or was on Mo or a compound.", "A random 75 early fragments were searched again, about three times as hard and from another seed. In rev-vdW-DF2 that found a state over 0.1 eV lower (3% of a mean formation energy) in 6 of them, by at most 0.8 eV. The larger ones among them had had about 50 to 65 starts on PET-MAD, where later ones have 112."], "adsorption_energy_eV": {"reaction": "SiI4(g) → SiI4*", "rev-vdW-DF2": -0.81, "r²SCAN+rVV10": -0.85, "optB88-vdW": -0.91, "RPBE": 0.3, "range": "1.21 eV, 169% of their mean size (0.10 eV without RPBE)", "signs": "differ, but only by RPBE's"}, "formation_energy_eV": {"reaction": "4 HI(g) + SiH4(g) → SiI4* + 4 H2(g)", "rev-vdW-DF2": -3.47, "r²SCAN+rVV10": -3.61, "optB88-vdW": -3.65, "RPBE": -2.02, "range": "1.63 eV, 51% of their mean size (0.18 eV without RPBE)", "signs": "agree"}, "desorption": {"about": "Whole, by detailed balance with an ideal gas, assuming that every collision sticks with no barrier, on 15 sites a nm². It may react sooner. The adsorbate's atoms vibrate harmonically on a rigid slab, with imaginary modes and those under 50 cm⁻¹ raised to that, which understates the entropy of what is loosely bound.", "°C": [200, 300, 400], "rev-vdW-DF2_zero_point_change_on_adsorbing_eV": 0.01, "free_energy_of_adsorption_at_10_Pa_eV": {"rev-vdW-DF2": [0.52, 0.78, 1.04], "r²SCAN+rVV10": [0.48, 0.74, 1.0], "optB88-vdW": [0.42, 0.68, 0.94]}, "log10_rate_constant_per_s": {"rev-vdW-DF2": [9.1, 10.4, 11.3], "r²SCAN+rVV10": [8.7, 10.0, 11.0], "optB88-vdW": [8.0, 9.5, 10.5], "range": [1.1, 0.9, 0.8]}, "unbound_at_this_structure_or_too_weakly_bound_for_a_rate_in": ["RPBE"]}, "in_rev-vdW-DF2": {"bonded": "I to 1 Si", "bonds_to_the_slab_Å": {"I3–Si(s)": [2.99]}, "own_bonds_Å": {"I1–Si2": 2.45, "Si2–I3": 2.54, "Si2–I4": 2.46, "Si2–I5": 2.45}, "bader_charge_e": 0.01, "bader_charges_e": {"I1": -0.4, "Si2": 1.48, "I3": -0.3, "I4": -0.37, "I5": -0.4}, "work_function_eV": {"clean": 4.92, "with_it": 4.47}, "largest_move_of_a_slab_atom_Å": 0.1, "wavenumbers_cm-1": "7 10 13 20 28 29 55 61 79 81 87 136 329 377 391", "structure_Å": "I1 0.00 0.00 3.56; Si2 0.09 2.43 3.85; I3 -1.83 3.45 2.53; I4 2.25 3.29 3.03; I5 -0.28 3.07 6.19; Si(s) -0.46 3.05 -0.10"}, "doubts": ["Some of these results are doubtful; see the notes after them."], "notes_on_the_results": {"doubts": ["In DFT 2 of its 5 starts didn't stay whole, and the lowest of those became SiI3* + I*, so this minimum may be a high and short-lived one, whose energy is no guide to how strongly the face binds it."]}, "run_times": ["a search for a fragment's poses with the learned potential PET-MAD (95 atoms): 625 s on 16 vCPUs (Intel Xeon).", "relaxations with a learned potential, and not DFT (95 atoms): 20 s on one shared H100.", "rev-vdW-DF2 relaxation of a slab, 6 runs (90 to 95 atoms): 40 to 1,101 s each on 16 vCPUs (AMD EPYC, Intel Xeon).", "rev-vdW-DF2 single point on a slab, with a search for lower electronic states, 3 runs (90 to 95 atoms): 25 to 306 s each on 16 vCPUs (AMD EPYC).", "r²SCAN+rVV10 single point on a slab, with a search for lower electronic states, 2 runs (90 to 95 atoms): 171 to 310 s each on 16 vCPUs (AMD EPYC, Intel Xeon).", "optB88-vdW single point on a slab, with a search for lower electronic states, 2 runs (90 to 95 atoms): 38 to 46 s each on 16 vCPUs (AMD EPYC).", "RPBE single point on a slab, with a search for lower electronic states, 2 runs (90 to 95 atoms): 40 to 111 s each on 16 vCPUs (AMD EPYC, Intel Xeon).", "rev-vdW-DF2 force constants of an adsorbate by finite differences in the DFT code (95 atoms): 477 s on 16 vCPUs (AMD EPYC)."]}